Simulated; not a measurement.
{"property": "migration barrier, by several methods", "host": "Y3Al5O12", "host_structure": "garnet", "defect": "interstitial Li", "charge": 1, "unpaired_electrons": 0, "definition": "The highest point of the lowest path that was found on which the guest can travel without end in at least one direction, counted from the defect's lowest form (a form is a relaxed local minimum), at a fixed charge and spin. As for diffusion in equilibrium, the path needn't pass through that form, though a guest that starts there has to get out of it first. The guest may take a host atom's site while that atom stays beside it (within 3.3 Å for the lowest form, unless the path has a lower one, and about 4.7 Å on the way, or 0.3 Å more in the larger cell). It leaves out the energy to form the defect, and any trapping at others. That path is r²SCAN's, for travel in all three dimensions. Only this charge was tried. It needn't be the stable one at a given Fermi level.", "in_every_method": "The structures are r²SCAN's, in fixed supercells on the host's r²SCAN lattice, and the other methods' values are at those. A method shares the doubts of those that it builds on. There is no zero-point, thermal or spin–orbit term, and the two functionals have no added dispersion term. The values are for supercells with no spin polarisation, and a state with opposite moments on two parts of the defect can be lower. A charged cell has a uniform background, and no correction, which would nearly cancel in a barrier.", "check_against_measurements": "The only measured barriers of interstitials in oxides were of H, Li and He in TiO₂, SnO₂ and In₂O₃. The methods agreed far better with each other than with those. The search can miss a lower form or path, which no later method would mend, and a measured barrier can include trapping or be along a harder direction.", "methods": [{"method": "r²SCAN", "program": "dft", "how": "Plane-wave PAW DFT, on the host's r²SCAN lattice, with the supercell fixed and all atoms free. Forms were relaxed from many starts and joined by climbing-image elastic bands, in r²SCAN at 420 eV, in 80 sites with one mean-value k-point. The search then went on from its low forms and hops in 320 sites with the Γ point. In all it took 106 relaxations and 42 bands in r²SCAN. r²SCAN's barrier is from single points on the deciding structures, at 520 eV with one mean-value k-point. Those runs were made earlier, and aren't among the times below.", "known_error": "It missed 5 measured barriers in oxides by 0.42 eV on average (at worst 1.16 too low).", "barrier_eV": 0.27}, {"method": "HSE06", "program": "dft", "how": "r²SCAN's value, plus the change from r²SCAN to HSE06 in self-consistent single points, in 80 sites at 520 eV with one mean-value k-point.", "known_error": "It missed 5 measured barriers in oxides by 0.44 eV on average (at worst 1.17 too low).", "barrier_eV": 0.26}, {"method": "RPA+ on r²SCAN's orbitals", "program": "dft", "how": "r²SCAN's value, plus the change from r²SCAN to exact exchange with random-phase correlation and a local short-range correction, evaluated once on r²SCAN's orbitals. That is for the whole cell of 80 sites at 500 eV, without the cores' correlation, at the one k-point (½, ½, 0).", "known_error": "It missed 5 measured barriers in oxides by 0.47 eV on average (at worst 1.16 too low). Another k-point moved its change by up to 0.24 eV in a test with a small gap, and by 0.03 or less in four others.", "barrier_eV": 0.28, "each_run_with_its_scf": ["8.8 minutes on 32 vCPUs, with 16 GiB", "9.5 minutes on 32 vCPUs, with 16 GiB"]}, {"method": "RPA+ on HSE06's orbitals", "program": "dft", "how": "HSE06's value, plus the change from HSE06 to exact exchange with random-phase correlation and a local short-range correction, evaluated once on HSE06's orbitals. That is for the whole cell of 80 sites at 500 eV, without the cores' correlation, at the one k-point (½, ½, 0).", "known_error": "It missed 5 measured barriers in oxides by 0.47 eV on average (at worst 1.16 too low). Other k-points moved its change by up to 0.05 eV in five hops in Si and Ge.", "barrier_eV": 0.28, "each_run_with_its_scf": ["10.7 minutes on 32 vCPUs, with 24 GiB", "10.7 minutes on 32 vCPUs, with 24 GiB"]}, {"method": "CCSD(T) embedded in RPA+", "program": "dft", "how": "The value in RPA+ on HSE06's orbitals, plus the change when coupled cluster with singles, doubles and perturbative triples replaces it for 58 electrons on and around 1 Li, 7 O and 3 Al, in the same cell and at the same k-point. It keeps about 8 to 11 virtual natural orbitals for each occupied one, with an MP2 correction for more. The rest of the crystal stays in RPA+.", "known_error": "It missed 5 measured barriers in oxides by 0.46 eV on average (at worst 1.13 too low). A larger region or more virtual orbitals moved it by up to 0.03 eV in five simple closed-shell hops.", "barrier_eV": 0.29, "each_run_with_its_scf_and_rpa": ["31.6 minutes on 32 vCPUs, with 42 GiB", "32.2 minutes on 32 vCPUs, with 42 GiB"]}], "warnings_in_those_runs": {"correlation_precision": "With these settings, the correlated method runs partly below double precision."}, "structures": {"about": "r²SCAN's places in the smaller cell, in Å, of the atoms near the change, at the minimum and then at the saddle, where like atoms are paired by nearness. The saddle needn't lie beside the minimum, so the arrows needn't show a single hop, and an atom's periodic image may be nearer to the guest than the place that is shown. A star marks CCSD(T)'s region.", "unit_cell_ang": [[12.009, 0.0, 0.0], [0.0, 12.009, 0.0], [0.0, 0.0, 12.009]], "supercell_ang": [[-6.005, 6.005, 6.005], [6.005, -6.005, 6.005], [6.005, 6.005, -6.005]], "atoms": ["Li* 0.00 0.00 0.00 → 0.20 0.80 0.31", "O* 1.73 0.32 -0.38 → 1.73 0.27 -0.40", "O* -0.33 -1.73 0.38 → -0.28 -1.71 0.31", "O* 0.32 0.44 2.03 → 0.32 0.48 2.09", "O* -0.47 2.05 -0.91 → -0.42 2.00 -0.97", "Al* -1.00 -0.70 1.71 → -0.94 -0.69 1.60", "Al* 0.70 1.00 -1.72 → 0.68 0.84 -1.78", "O* -0.45 -0.32 -2.04 → -0.50 -0.38 -2.19", "O* -2.06 0.46 0.91 → -2.04 0.51 0.90", "O* 1.52 2.64 1.15 → 1.50 2.59 1.14", "Al* 2.16 0.87 1.49 → 2.23 0.87 1.57", "Y -0.88 2.38 1.54 → -1.01 2.44 1.71", "Al -0.88 -2.16 -1.50 → -0.87 -2.15 -1.51", "Y -2.38 0.88 -1.54 → -2.36 0.86 -1.53", "Y 2.19 -2.20 0.00 → 2.14 -2.15 0.00", "O -2.64 -1.52 -1.16 → -2.64 -1.52 -1.15"]}, "run_times": ["r²SCAN single point, in the DFT code, 2 runs (81 atoms): 8 to 10 s each on 16 vCPUs (AMD EPYC).", "HSE06 single point, in the DFT code, 2 runs (81 atoms): 27 to 31 s each on 16 vCPUs (AMD EPYC).", "RPA+ single point on r²SCAN's orbitals, in the DFT code, 2 runs (81 atoms): 529 to 570 s each on 32 vCPUs (AMD EPYC).", "RPA+ single point on HSE06's orbitals, in the DFT code, 2 runs (81 atoms): 641 to 644 s each on 32 vCPUs (AMD EPYC).", "CCSD(T) within RPA+ single point on HSE06's orbitals, in the DFT code, 2 runs (81 atoms): 1,895 to 1,936 s each on 32 vCPUs (AMD EPYC)."]}